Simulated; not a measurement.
{"formula": "Ca2Au4Al5", "space_group": "Fmmm", "property": "Bader charges", "method": {"name": "r²SCAN, with Bader's analysis of the density", "program": "our DFT code", "known_error": "In our tests on over 100 crystals, our DFT code's and VASP's mean charges of an element differed by 0.01 e in the median, and by about 0.3 e at most, in perchlorates, where our DFT code's match a calculation with all the electrons."}, "notes": ["Sites are numbered by element in the order of the structure's list, and are given only where an element's atoms differ by 0.05 e or more.", "A Bader charge is not an oxidation state: in a salt it's usually smaller, and in an alloy it also counts how the atoms share the space.", "Our own script averages the atoms' charges, and gives any maximum of the density on a bond between two like atoms of a non-metal or metalloid to those atoms.", "Electrons between the atoms, as in an electride, count as an atom's unless the density has a maximum there.", "The values leave out spin–orbit coupling."], "values": {"mean_charges_e": {"Ca": 1.43, "Au": -2.26, "Al": 1.24}, "charges_of_unlike_sites_e": {"Al1": 1.12, "Al2": 0.85, "Al3": 1.68}, "mean_basin_volumes_Å3": {"Ca": 14.3, "Au": 32.2, "Al": 12.3}}, "structure": {"cell": {"a": 5.487, "b": 9.595, "c": 16.627}, "sites": [["Ca", "8i", 0, 0, 0.3757], ["Au", "16m", 0, 0.1596, 0.131], ["Al", "4a", 0, 0, 0], ["Al", "8e", 0.25, 0.25, 0], ["Al", "8f", 0.25, 0.25, 0.25]], "relaxed_in": "r²SCAN", "starting_structure": "a calculated one from the Alexandria database"}, "ground_state": {"method": "r²SCAN", "program": "our DFT code", "energy_above_hull_meV_per_atom": 79, "magnetic_order": "none"}, "run_times": {"this_property": ["Our DFT code, r²SCAN single point with Bader charges (11 atoms, 405 k-points): 43 s on 4 vCPUs (Intel Xeon)."]}}